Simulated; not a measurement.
{"formula": "Sr4P2Te", "space_group": "Fd-3m", "property": "relaxed structure and formation energy", "method": {"name": "r²SCAN+rVV10", "program": "dft", "known_error": "On compounds with a large volume per atom in our tests, it missed measured formation enthalpies by 0.06 eV per atom and volumes by 1.7% on average. Its competing phases and elements may have used any of our builds. Put on one zero, their energies agreed within 0.13 meV per atom in nine of ten, but about one magnetic run in fifty ended in another state."}, "notes": ["A learned potential took the relaxation's first steps, and DFT finished it. No distortion of lower symmetry was looked for, except any that an order of spins or orbitals brings, so the crystal may be unstable against one.", "The values with spin–orbit coupling rest on a further run, with no atom moved. All the others leave it out.", "The hull is built from a list of measured and predicted phases of these elements, in the same method. Most of those were relaxed by a learned potential and then loosely by DFT, which in a few left the potential's cell as it was.", "Our list of phases has no other structure of this formula, so none was compared.", "The gap in r²SCAN+rVV10 is typically 20 to 30% too narrow, by our tests."], "structure": {"origin_choice": 2, "cell": {"a": 13.007}, "sites": [["Sr", "32e", 0.2322, 0.2322, 0.2322], ["P", "16c", 0, 0, 0], ["Te", "8b", 0.375, 0.375, 0.375]], "relaxed_in": "r²SCAN+rVV10", "before_relaxation": {"source": "a calculated one from the Alexandria database", "space_group": "I4_1/amd", "origin_choice": 2, "cell": {"a": 9.291, "c": 12.979}, "sites": [["Sr", "16h", 0, 0.0377, 0.7666], ["P", "8c", 0, 0, 0], ["Te", "4b", 0, 0.25, 0.375]]}}, "values": {"formation_energy_eV_per_atom": -1.413, "energy_above_hull_meV_per_atom": 77, "cohesive_energy_eV_per_atom": 3.9, "band_gap_eV": 1.66, "gap_is_direct": false, "least_direct_gap_eV": 1.68, "density_g_per_cm3": 3.26, "volume_Å3_per_atom": 39.29, "magnetic_order": "none", "formation_energy_with_spin_orbit_eV_per_atom": -1.411, "band_gap_with_spin_orbit_eV": 1.66, "least_direct_gap_with_spin_orbit_eV": 1.66, "dimensions_of_bonding": 3, "is_polar": false, "nearest_neighbours_Å": {"Sr–P": 3.04, "Sr–Te": 3.22}, "neighbours": {"Sr": "3 P at 3.04 Å and 1 Te at 3.22 Å [SrP₃Te tetrahedron, angles 98 to 119°]", "P": "6 Sr at 3.04 Å", "Te": "4 Sr at 3.22 Å"}, "shortest_distances_of_other_pairs_Å": {"Sr–Sr": 3.94}, "lowest_mixture_of_other_formulas": [{"formula": "Sr3P2", "space_group": "I-42d", "share_of_atoms": 0.714, "formation_energy_eV_per_atom": -1.271, "structure_is_from": "the Materials Project"}, {"formula": "SrTe", "space_group": "Fm-3m", "share_of_atoms": 0.286, "formation_energy_eV_per_atom": -2.04, "structure_is_from": "the Materials Project"}], "energy_above_that_mixture_meV_per_atom": 77}, "notes_on_the_results": {"notes": ["The crystal's relaxation began in space group I4_1/amd with 14 atoms in the primitive cell, and ended within 0.03 Å of the higher symmetry of space group Fd-3m.", "Through its 3 P and 1 Te, Sr shares edges with 3 Sr, and corners with 12 Sr (Sr–P/Te–Sr 99 to 180°).", "The formation energy is relative to fcc Sr (ferromagnetic in r²SCAN+rVV10, unlike the real metal; the moments lower that metal by about 8 meV per Sr atom), black P (measured enthalpies usually start from red P or else from white P, which lies higher) and trigonal Te.", "No moments survive from a start with parallel spins.", "The band gap is indirect, from L to Γ. The least direct gap lies at Γ."]}, "run_times": {"relaxation_and_ground_state": ["The learned potential PET-MAD, first guess at the structure, which DFT may not use (14 atoms): 14 s on 4 vCPUs (AMD EPYC).", "r²SCAN+rVV10 single point, 2 runs (14 atoms, 16 k-points): 12 s and 18 s (spin-polarised) on 4 vCPUs (AMD EPYC).", "r²SCAN+rVV10 relaxation (14 atoms, 16 k-points, 6 steps): 28 s on 4 vCPUs (AMD EPYC).", "r²SCAN+rVV10 relaxation (14 atoms, 75 k-points, 2 steps): 8 s on 16 vCPUs (AMD EPYC).", "r²SCAN+rVV10 single point with band energies, 2 runs (14 atoms, 16 k-points): 8 s (bands at 20 k-points) and 9 s (bands at 37 k-points) on 16 vCPUs (AMD EPYC).", "r²SCAN+rVV10+SOC single point with band energies (14 atoms, 16 k-points, bands at 10 k-points): 17 s on 16 vCPUs (AMD EPYC).", "Together these used 16 vCPU-minutes."]}}